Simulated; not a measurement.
{"series": "H that takes the H off one passivated site (at H114, a dangling bond on Si, backed by three Si) in a stack of HfSiO₄ on Si(001), by that H", "what_changes": "that H", "about": "These values are gathered from the members' own records, and the series may have further members that aren't given here. A pair of members is compared in the methods that have both. The methods disagree on it if two put it in opposite orders, each by more than any stated margin, and it's otherwise too close to tell if one is within that margin. Signs are counted likewise. A percentage is null where the mean size is within the margin. Agreement between methods doesn't show that they're right.", "quantities": [{"quantity": "the barrier from the start, in eV", "methods_and_checks": ["Plane-wave PAW DFT, with waves that fade out about a cutoff of 510 eV and end at 561, the one k-point (¼, ¼, ¼) and 0.01 eV of Gaussian smearing. A learned potential proposed each route, and r²SCAN and HSE06 each relaxed its ends and its elastic band, unless a member's note says otherwise. The other hybrids are single points on HSE06's path, and the other functionals on r²SCAN's. Each member has its own lowest route, so the partner atoms can differ, as well as what the series changes. A route has a start and an end. Each is this route's own local minimum, with the reactants or the products side by side, and their lowest form can lie well under it. A site alone was relaxed once from the clean stack's structure, with no search for lower forms. Against 10 measured activation energies of H₂'s reaction with dangling bonds and of the H's loss, with zero-point terms, HSE06 was 0.35 eV off on average (16% of their size). That missed our marks, but beat predicting no change between like cases. The others' mean misses were: HISS 0.36 eV (17%), r²SCAN 0.39 eV (18%). At the Si and Ge of a channel, its barriers counted from H₂ in the gas were on average 0.33 eV too low (21%), and its energies to free an H atom 0.48 eV too high (18%). Some of the measured barriers count from H₂ dissolved in the oxide, which could move that first error by 0.1 eV (6%) either way. Those are all in Si, SiGe, SiC or SiO₂, and no other material's, passivant's or step's energy was checked. "], "members": [{"member": "H in a bond of the channel, with the charge +1", "note": "The step is Si–H + H in a bond of the channel → bare Si + H₂, in a cell of charge +1. In HSE06 and r²SCAN the end's H₂ is stretched, so it is bound to the site and not free. In r²SCAN another route's start, with the reactants placed otherwise, lies 0.38 eV under this one's, so the barrier from there is that much higher.", "HSE06": 0.78, "HISS": 0.92, "r²SCAN": 0.76}, {"member": "H in a bond of the channel, with the charge −1", "note": "The step is Si–H + H in a bond of the channel → bare Si + H₂, in a cell of charge −1. In HSE06 and r²SCAN H236 starts on Si102 alone, and not midway in a bond. In HSE06 the program warned that an end may lie above its minimum, which would make the barrier from it too low.", "HSE06": 0.92, "HISS": 1.13, "r²SCAN": 0.82}, {"member": "a proton on an anion", "note": "The step is Si–H + H on an anion → bare Si + H₂, in a cell of charge +1. In HSE06 and r²SCAN the end's H₂ is stretched, so it is bound to the site and not free. In r²SCAN another route's start, with the reactants placed otherwise, lies 0.16 eV under this one's, so the barrier from there is that much higher.", "HSE06": 0.65, "HISS": 0.75, "r²SCAN": 0.53}], "agreement": {"margin": 0.05, "all methods": {"on_each_member's_sign": {"agree": 3, "disagree": 0}, "on_each_pair's_order": {"agree": 3, "disagree": 0}}, "HISS against HSE06": {"on_each_member's_sign": {"agree": 3, "disagree": 0}, "on_each_pair's_order": {"agree": 3, "disagree": 0}, "mean_difference": 0.15, "mean_absolute_difference_as_percent_of_the_mean_size": 19.1, "mean_absolute_difference_in_changes_between_members_as_percent_of_their_mean_size": 40.7}, "r²SCAN against HSE06": {"on_each_member's_sign": {"agree": 3, "disagree": 0}, "on_each_pair's_order": {"agree": 3, "disagree": 0}, "mean_difference": -0.08, "mean_absolute_difference_as_percent_of_the_mean_size": 10.2, "mean_absolute_difference_in_changes_between_members_as_percent_of_their_mean_size": 37.0}}}, {"quantity": "the reverse barrier, in eV", "methods_and_checks": ["Plane-wave PAW DFT, with waves that fade out about a cutoff of 510 eV and end at 561, the one k-point (¼, ¼, ¼) and 0.01 eV of Gaussian smearing. A learned potential proposed each route, and r²SCAN and HSE06 each relaxed its ends and its elastic band, unless a member's note says otherwise. The other hybrids are single points on HSE06's path, and the other functionals on r²SCAN's. Each member has its own lowest route, so the partner atoms can differ, as well as what the series changes. A route has a start and an end. Each is this route's own local minimum, with the reactants or the products side by side, and their lowest form can lie well under it. A site alone was relaxed once from the clean stack's structure, with no search for lower forms. Against 10 measured activation energies of H₂'s reaction with dangling bonds and of the H's loss, with zero-point terms, HSE06 was 0.35 eV off on average (16% of their size). That missed our marks, but beat predicting no change between like cases. The others' mean misses were: HISS 0.36 eV (17%), r²SCAN 0.39 eV (18%). At the Si and Ge of a channel, its barriers counted from H₂ in the gas were on average 0.33 eV too low (21%), and its energies to free an H atom 0.48 eV too high (18%). Some of the measured barriers count from H₂ dissolved in the oxide, which could move that first error by 0.1 eV (6%) either way. Those are all in Si, SiGe, SiC or SiO₂, and no other material's, passivant's or step's energy was checked. "], "members": [{"member": "H in a bond of the channel, with the charge +1", "note": "The step is Si–H + H in a bond of the channel → bare Si + H₂, in a cell of charge +1. In HSE06 and r²SCAN the end's H₂ is stretched, so it is bound to the site and not free. In r²SCAN another route's start, with the reactants placed otherwise, lies 0.38 eV under this one's, so the barrier from there is that much higher.", "HSE06": 0.5, "HISS": 0.58, "r²SCAN": 0.44}, {"member": "H in a bond of the channel, with the charge −1", "note": "The step is Si–H + H in a bond of the channel → bare Si + H₂, in a cell of charge −1. In HSE06 and r²SCAN H236 starts on Si102 alone, and not midway in a bond. In HSE06 the program warned that an end may lie above its minimum, which would make the barrier from it too low.", "HSE06": 0.91, "HISS": 1.06, "r²SCAN": 0.84}, {"member": "a proton on an anion", "note": "The step is Si–H + H on an anion → bare Si + H₂, in a cell of charge +1. In HSE06 and r²SCAN the end's H₂ is stretched, so it is bound to the site and not free. In r²SCAN another route's start, with the reactants placed otherwise, lies 0.16 eV under this one's, so the barrier from there is that much higher.", "HSE06": 0.15, "HISS": 0.22, "r²SCAN": 0.08}], "agreement": {"margin": 0.05, "all methods": {"on_each_member's_sign": {"agree": 3, "disagree": 0}, "on_each_pair's_order": {"agree": 3, "disagree": 0}}, "HISS against HSE06": {"on_each_member's_sign": {"agree": 3, "disagree": 0}, "on_each_pair's_order": {"agree": 3, "disagree": 0}, "mean_difference": 0.1, "mean_absolute_difference_as_percent_of_the_mean_size": 19.2, "mean_absolute_difference_in_changes_between_members_as_percent_of_their_mean_size": 10.5}, "r²SCAN against HSE06": {"on_each_member's_sign": {"agree": 3, "disagree": 0}, "on_each_pair's_order": {"agree": 3, "disagree": 0}, "mean_difference": -0.0667, "mean_absolute_difference_as_percent_of_the_mean_size": 12.8, "mean_absolute_difference_in_changes_between_members_as_percent_of_their_mean_size": 1.3}}}, {"quantity": "the reaction energy, in eV", "methods_and_checks": ["Plane-wave PAW DFT, with waves that fade out about a cutoff of 510 eV and end at 561, the one k-point (¼, ¼, ¼) and 0.01 eV of Gaussian smearing. A learned potential proposed each route, and r²SCAN and HSE06 each relaxed its ends and its elastic band, unless a member's note says otherwise. The other hybrids are single points on HSE06's path, and the other functionals on r²SCAN's. Each member has its own lowest route, so the partner atoms can differ, as well as what the series changes. A route has a start and an end. Each is this route's own local minimum, with the reactants or the products side by side, and their lowest form can lie well under it. A site alone was relaxed once from the clean stack's structure, with no search for lower forms. Against 10 measured activation energies of H₂'s reaction with dangling bonds and of the H's loss, with zero-point terms, HSE06 was 0.35 eV off on average (16% of their size). That missed our marks, but beat predicting no change between like cases. The others' mean misses were: HISS 0.36 eV (17%), r²SCAN 0.39 eV (18%). At the Si and Ge of a channel, its barriers counted from H₂ in the gas were on average 0.33 eV too low (21%), and its energies to free an H atom 0.48 eV too high (18%). Some of the measured barriers count from H₂ dissolved in the oxide, which could move that first error by 0.1 eV (6%) either way. Those are all in Si, SiGe, SiC or SiO₂, and no other material's, passivant's or step's energy was checked. "], "members": [{"member": "H in a bond of the channel, with the charge +1", "note": "The step is Si–H + H in a bond of the channel → bare Si + H₂, in a cell of charge +1. In HSE06 and r²SCAN the end's H₂ is stretched, so it is bound to the site and not free. In r²SCAN another route's start, with the reactants placed otherwise, lies 0.38 eV under this one's, so the barrier from there is that much higher.", "HSE06": 0.28, "HISS": 0.35, "r²SCAN": 0.31}, {"member": "H in a bond of the channel, with the charge −1", "note": "The step is Si–H + H in a bond of the channel → bare Si + H₂, in a cell of charge −1. In HSE06 and r²SCAN H236 starts on Si102 alone, and not midway in a bond. In HSE06 the program warned that an end may lie above its minimum, which would make the barrier from it too low.", "HSE06": 0.02, "HISS": 0.08, "r²SCAN": -0.02}, {"member": "a proton on an anion", "note": "The step is Si–H + H on an anion → bare Si + H₂, in a cell of charge +1. In HSE06 and r²SCAN the end's H₂ is stretched, so it is bound to the site and not free. In r²SCAN another route's start, with the reactants placed otherwise, lies 0.16 eV under this one's, so the barrier from there is that much higher.", "HSE06": 0.5, "HISS": 0.53, "r²SCAN": 0.45}], "agreement": {"margin": 0.05, "all methods": {"on_each_member's_sign": {"agree": 2, "disagree": 0, "too_close_to_tell": 1}, "on_each_pair's_order": {"agree": 3, "disagree": 0}}, "HISS against HSE06": {"on_each_member's_sign": {"agree": 2, "disagree": 0, "too_close_to_tell": 1}, "on_each_pair's_order": {"agree": 3, "disagree": 0}, "mean_difference": 0.0533, "mean_absolute_difference_as_percent_of_the_mean_size": 20.0, "mean_absolute_difference_in_changes_between_members_as_percent_of_their_mean_size": 8.3}, "r²SCAN against HSE06": {"on_each_member's_sign": {"agree": 2, "disagree": 0, "too_close_to_tell": 1}, "on_each_pair's_order": {"agree": 3, "disagree": 0}, "mean_difference": -0.02, "mean_absolute_difference_as_percent_of_the_mean_size": 15.0, "mean_absolute_difference_in_changes_between_members_as_percent_of_their_mean_size": 16.7}}}]}